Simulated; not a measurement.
{"formula": "FeCoGa2", "space_group": "I4/mmm", "property": "Bader charges", "method": {"name": "r²SCAN, with Bader's analysis of the density", "program": "our DFT code", "known_error": "In our tests on over 100 crystals, our DFT code's and VASP's mean charges of an element differed by 0.01 e in the median, and by about 0.3 e at most, in perchlorates, where our DFT code's match a calculation with all the electrons."}, "notes": ["A Bader charge is not an oxidation state: in a salt it's usually smaller, and in an alloy it also counts how the atoms share the space.", "Our own script averages the atoms' charges, and gives any maximum of the density on a bond between two like atoms of a non-metal or metalloid to those atoms.", "Electrons between the atoms, as in an electride, count as an atom's unless the density has a maximum there.", "The remaining notes are on the crystal's structure and ground state.", "r²SCAN puts the magnetic metals Cr, Fe and Co too low in energy beside many of their compounds, so one that has been made can seem unstable, most of all where that element is among its competing phases.", "r²SCAN can give a metal moments that are too large, or that the real one lacks, and can choose the wrong order."], "caution": "The crystal's structure or ground state is in some doubt; see the notes after the results.", "values": {"mean_charges_e": {"Fe": 0.01, "Co": -0.35, "Ga": 0.17}, "mean_basin_volumes_Å3": {"Fe": 11.8, "Co": 12.4, "Ga": 12.3}}, "structure": {"cell": {"a": 3.906, "c": 6.382}, "sites": [["Fe", "2a", 0, 0, 0], ["Co", "2b", 0, 0, 0.5], ["Ga", "4d", 0, 0.5, 0.25]], "relaxed_in": "r²SCAN", "starting_structure": "a calculated one from the Alexandria database"}, "ground_state": {"method": "r²SCAN", "program": "our DFT code", "energy_above_hull_meV_per_atom": 103, "magnetic_order": "antiferromagnetic"}, "notes_on_the_results": {"notes": ["The remaining notes are on the crystal's structure and ground state.", "The crystal's relaxation began in space group Fm-3m with 4 atoms in the primitive cell, and didn't keep that symmetry.", "Another structure of this formula, one from the Materials Project in space group P4/mmm, lies 11 meV per atom below the crystal.", "Against the structure on which the magnetic orders were first compared, the lowest one's relaxation strains the crystal by up to 10.0%."]}, "run_times": {"this_property": ["Our DFT code, r²SCAN single point with Bader charges (8 atoms, 968 k-points, spin-polarised): 51 s on 4 vCPUs (AMD EPYC)."]}}